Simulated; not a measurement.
{"formula": "Cs3LiV2Cl9", "space_group": "C2/m", "property": "band gap", "method": {"name": "HSE06, without phonons or spin–orbit coupling", "program": "dft", "known_error": "In our tests on 44 magnetic insulators of 3d metals, HSE06 missed the measured gap, mostly an edge of absorption, by 0.7 eV on average, and was usually too wide."}, "notes": ["Whether the gap is direct is judged in the zone of the magnetic cell, which is twice as large as the crystal's primitive cell and folds its bands.", "HSE06 can hold up moments and open a false gap in a compound that is really a metal, as many with one d electron or a mixed valence are.", "The remaining notes are on the crystal's structure and ground state.", "r²SCAN+U+rVV10 can choose the wrong magnetic order, or give one to a crystal that really has none.", "With a U, an order of the d orbitals can distort a crystal far more than it really does."], "caution": "Some of these results are doubtful; see the notes after them.", "structure": {"cell": {"a": 12.231, "b": 7.123, "c": 8.71, "beta": 90.52}, "sites": [["Cs", "2a", 0, 0, 0], ["Cs", "4i", 0.3325, 0, 0.3398], ["Li", "2c", 0, 0, 0.5], ["V", "4i", 0.3351, 0, 0.831], ["Cl", "2b", 0, 0.5, 0], ["Cl", "4e", 0.25, 0.25, 0], ["Cl", "4i", 0.1721, 0, 0.6772], ["Cl", "8j", 0.085, 0.2572, 0.3245]], "relaxed_in": "r²SCAN+U+rVV10 (U = 1 eV on V)", "starting_structure": "a calculated one from the Alexandria database"}, "values": {"band_gap_eV": 0.58, "gap_type": "direct", "least_direct_gap_eV": 0.58, "sizes_of_the_largest_moments_within_atomic_spheres_μB": {"V": 2.38}}, "ground_state": {"method": "r²SCAN+U+rVV10", "program": "dft", "energy_above_hull_meV_per_atom": 44, "band_gap_eV": 0.14, "magnetic_order": "antiferromagnetic"}, "notes_on_the_results": {"notes": ["HSE06's state is the lower of two that were found with the d or f orbitals filled differently, by 1 meV per atom.", "The remaining notes are on the crystal's structure and ground state.", "The crystal's relaxation began in space group P-3m1 with 15 atoms in the primitive cell, and didn't keep that symmetry."]}, "run_times": {"this_property": ["HSE06 single point with band energies, 3 runs (30 atoms, 12 k-points, spin-polarised): from 97 s (bands at 5 k-points) to 3.7 min (bands at 7 k-points) on 32 vCPUs (Intel Xeon), summing to 8.8 min.", "PBEsol+U single point, 2 runs (30 atoms, 4 k-points, spin-polarised): 18 to 24 s each on 4 vCPUs (Intel Xeon).", "PBEsol+U search for the lowest filling of the orbitals (30 atoms, 4 k-points, spin-polarised, light settings): 8.0 min on 4 vCPUs (Intel Xeon).", "Together these used 5.3 vCPU-hours."]}}